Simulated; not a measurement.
{"formula": "Mg4Pd5Sn6", "space_group": "R3m", "property": "electric field gradients and quadrupole couplings", "method": {"name": "r²SCAN", "program": "our DFT code", "known_error": "In our tests on 74 crystals, 83 quadrupole couplings of various elements lay typically 10% from the measured ones, and within 25% four times in five, though small ones can be far off."}, "notes": ["The gradients are for atoms at rest. Vzz is the tensor's principal value of largest size. A coupling is the size of eQVzz/h, for the isotope's tabulated quadrupole moment Q (Stone, IAEA, INDC(NDS)-0833, 2021). A site's number counts its element's sites in the structure's order.", "Spin–orbit coupling is left out, which can move the gradients at and beside Sn. In our tests it moved some heavy elements' by next to nothing, and Bi's in Bi₂Se₃ by over half.", "The remaining notes are on the crystal's structure and ground state.", "r²SCAN puts grey tin, the reference for Sn, about 0.1 eV per atom too far below white tin, the metal (against the real difference in Mehl et al., arXiv:2010.07168). So a metal's formation energy can be about 0.1 eV too high for each Sn atom, as our fit to measured intermetallics also finds, with a wide scatter. That changes its energy above the hull only where elemental Sn is a competing phase."], "caution": "Some of these results are doubtful; see the notes after them.", "values": {"sites": {"Mg1": {"Vzz_1e21_V_per_m2": -0.24, "asymmetry": 0.0, "Vzz_axis": "along c (towards a neighbouring Pd)", "isotope": "25Mg", "quadrupole_coupling_size_MHz": 1.16, "highest_NQR_line_MHz": 0.347}, "Mg2": {"Vzz_1e21_V_per_m2": 0.24, "asymmetry": 0.0, "Vzz_axis": "along c (towards a neighbouring Pd)", "isotope": "25Mg", "quadrupole_coupling_size_MHz": 1.16, "highest_NQR_line_MHz": 0.349}, "Mg3": {"Vzz_1e21_V_per_m2": 0.09, "asymmetry": 0.0, "Vzz_axis": "along c (towards a neighbouring Pd)", "isotope": "25Mg", "quadrupole_coupling_size_MHz": 0.42, "highest_NQR_line_MHz": 0.126}, "Mg4": {"Vzz_1e21_V_per_m2": -0.05, "asymmetry": 0.0, "Vzz_axis": "along c (towards a neighbouring Pd)", "isotope": "25Mg", "quadrupole_coupling_size_MHz": 0.221, "highest_NQR_line_MHz": 0.066}, "Pd1": {"Vzz_1e21_V_per_m2": null}, "Pd2": {"Vzz_1e21_V_per_m2": null}, "Pd3": {"Vzz_1e21_V_per_m2": null}, "Pd4": {"Vzz_1e21_V_per_m2": -0.5, "asymmetry": 0.0, "isotope": "105Pd", "quadrupole_coupling_size_MHz": 8.01, "highest_NQR_line_MHz": 2.4}, "Pd5": {"Vzz_1e21_V_per_m2": 0.03}, "Sn1": {"Vzz_1e21_V_per_m2": null}, "Sn2": {"Vzz_1e21_V_per_m2": 6.25, "asymmetry": 0.0}, "Sn3": {"Vzz_1e21_V_per_m2": 1.37, "asymmetry": 0.0}, "Sn4": {"Vzz_1e21_V_per_m2": null}, "Sn5": {"Vzz_1e21_V_per_m2": null}, "Sn6": {"Vzz_1e21_V_per_m2": -2.51, "asymmetry": 0.0}}}, "structure": {"cell": {"a": 4.475, "c": 54.882}, "sites": [["Mg", "3a", 0, 0, 0], ["Mg", "3a", 0, 0, 0.197], ["Mg", "3a", 0, 0, 0.3982], ["Mg", "3a", 0, 0, 0.7978], ["Pd", "3a", 0, 0, 0.0489], ["Pd", "3a", 0, 0, 0.249], ["Pd", "3a", 0, 0, 0.4478], ["Pd", "3a", 0, 0, 0.6487], ["Pd", "3a", 0, 0, 0.8473], ["Sn", "3a", 0, 0, 0.0985], ["Sn", "3a", 0, 0, 0.301], ["Sn", "3a", 0, 0, 0.4975], ["Sn", "3a", 0, 0, 0.5987], ["Sn", "3a", 0, 0, 0.6988], ["Sn", "3a", 0, 0, 0.8964]], "relaxed_in": "r²SCAN", "starting_structure": "a guess, made by putting other elements into another crystal's structure, and relaxing or resizing it with learned potentials"}, "ground_state": {"method": "r²SCAN", "program": "our DFT code", "energy_above_hull_meV_per_atom": 1, "magnetic_order": "none"}, "notes_on_the_results": {"notes": ["In 10²¹ V/m², Vzz comes out as −0.27 (asymmetry 0.00) at Pd1, +0.49 (asymmetry 0.00) at Pd2, +0.4 (asymmetry 0.00) at Pd3, −0.21 (asymmetry 0.00) at Sn1, +0.81 (asymmetry 0.00) at Sn4 and −0.84 (asymmetry 0.00) at Sn5. That isn't given as a value, since it changes much with the k-points.", "At Mg4, a coarser mesh of k-points changes the gradient by 24%.", "The gradient at Pd4 and Pd5 is what is left of large parts that cancel. In our repeats of gradients over 0.3 × 10²¹ V/m² that passed our other checks, our DFT code's and VASP's sizes differed by over a quarter at 3 of 36 sites of Pd and 12 of 55 of Pt.", "At Pd4, Pd5, Sn2, Sn3 and Sn6, a coarser mesh of k-points may change the gradient by up to a quarter, or by 0.04 × 10²¹ V/m² where it is small.", "At Pd5 the asymmetry comes out as 0.00, and 105Pd's coupling and highest NQR line as 0.504 and 0.151 MHz. Only Vzz is given as a value, and it shows only that the gradient is near zero, since in a metal so small a one may be mostly the k-mesh's noise."]}, "run_times": {"this_property": ["Our DFT code, r²SCAN single point with electric field gradients, 2 runs (15 atoms): 19 s (361 k-points) and 24 s (675 k-points) on 16 vCPUs (AMD EPYC)."]}}